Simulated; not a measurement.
{"formula": "BP", "space_group": "P6_3mc", "property": "phonon-limited carrier mobility", "of": {"carriers": "holes"}, "method": {"name": "Iterated Boltzmann equation with all phonons and electron–phonon matrix elements in PBEsol at the structure given, dipoles and quadrupoles included, on bands that our own script fitted to HSE06's, with spin–orbit coupling in the bands but not in the permittivities", "program": "ABINIT 10.8.3, and our DFT code for HSE06's bands", "known_error": "It leaves out defects, dopants and two-phonon scattering, and in our tests on ten mobilities it gave 0.7 to 3.2 times the measured value, and typically 1.7 times."}, "notes": ["The conductivity mass is the harmonic mean over three axes.", "Values without an axis are means over directions.", "The acoustic phonons' share is that of the resistivity's mean over directions, on the coarser mesh of wavevectors.", "The remaining notes are on the crystal's structure and ground state.", "A real form can lie above another if it is made at high pressure or temperature. DFT can also misrank two forms, as r²SCAN puts rutile above anatase, and hcp Co above bcc.", "The gap in r²SCAN is typically 20 to 30% too narrow, by our tests."], "structure": {"cell": {"a": 3.191, "c": 5.295}, "sites": [["B", "2b", "1/3", "2/3", 0], ["P", "2b", "1/3", "2/3", 0.3742]], "relaxed_in": "r²SCAN", "starting_structure": "a calculated one from the Materials Project"}, "values": {"drift_mobility_300K_cm2_per_V_s": 2000, "drift_mobility_by_axis_300K_cm2_per_V_s": {"a": 2200, "c": 1700}, "weighted_mobility_300K_cm2_per_V_s": 710, "diffusion_coefficient_300K_cm2_per_s": 52, "momentum_relaxation_time_300K_fs": 520, "acoustic_branches_share_of_resistance_to_nearest_5_percent": 45, "conductivity_mass_300K_in_electron_masses": 0.45, "conductivity_mass_by_axis_300K_in_electron_masses": {"a": 0.41, "c": 0.57}, "density_of_states_mass_of_all_valleys_300K_in_electron_masses": 0.5, "effective_density_of_states_300K_1e19_per_cm3": 0.88, "modelled_seebeck_coefficient_at_1e18_per_cm3_300K_microvolt_per_K": 360, "modelled_highest_power_factor_300K_microwatt_per_cm_K2": 80, "electronic_permittivity": 8.3, "static_permittivity": 8.4}, "ground_state": {"method": "r²SCAN", "program": "our DFT code", "energy_above_hull_meV_per_atom": 14, "magnetic_order": "none"}, "notes_on_the_results": {"notes": ["The holes lie in one valley at Γ. The band nearest the gap holds 84% of the holes, and the next bands hold the rest.", "The permittivities are PBEsol's, with its gap widened by 0.82 eV, as much as HSE06 widens it between PBEsol's edges. The atoms' motion adds next to nothing to the permittivity, so the optical phonons set up almost no electric field.", "The Seebeck coefficient and the power factor are from a model with these carriers alone, in which the conductivity is a power of the energy, fitted to the Boltzmann equation's solution. The power factor is the highest within the doping that the model covers, at about 10¹⁹ per cm³. The model leaves out scattering by dopants, screening by their carriers, and phonon drag. In our tests on 19 samples of seven crystals, within the doping that it covers, it gave 0.3 to 1.4 times the measured Seebeck coefficients, and typically 0.8 times. It gave 1.2 to 6 times four measured power factors.", "With PBEsol's own bands (conductivity mass 0.48 mₑ) and electronic permittivity (9.3), the mobility would be about the same. With a third as many wavevectors for the carriers, the mobility is 3% higher. That is for the mean. The coarser mesh gives 2,300 in the basal plane and 1,800 along c.", "The remaining notes are on the crystal's structure and ground state.", "The crystal lies 14 meV per atom above another structure of this formula, a measured one (COD 1541726) in space group F-43m."]}, "run_times": {"this_property": ["ABINIT, PBEsol search for band valleys with its ground state (4 atoms, bands with spin–orbit coupling): 2.1 min on 32 vCPUs (Intel Xeon).", "ABINIT, PBEsol DFPT electron–phonon coupling with its ground state and iterative Boltzmann mobilities (4 atoms, 75-point q-mesh, k-meshes up to 92×92×44 near the band edge, bands with spin–orbit coupling): 20 min on 60 vCPUs (Intel Xeon)."]}}